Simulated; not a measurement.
{"formula": "Sn4GeTe4Se", "space_group": "R3m", "property": "refractive index and optical absorption", "method": {"name": "r²SCAN+rVV10 by independent particles, moved to HSE06's gap, without excitons, local fields, phonons or spin–orbit coupling", "program": "dft", "known_error": "In our tests on 54 crystals with direct gaps over 1.2 eV, it missed the refractive index measured below the gap by 3% on average, while Abbe numbers were about a quarter too high, and absorption near the edge was often only half the measured."}, "notes": ["Coordinates of k are in the reciprocal axes of the conventional cell.", "The remaining notes are on the crystal's structure and ground state.", "The ground state's two gaps alone don't show whether spin–orbit coupling has inverted the bands.", "With spin–orbit coupling a gap in r²SCAN+rVV10 is usually too narrow, unless the bands are inverted, so it needn't be nearer the real one than the gap without."], "caution": "Some of these results are doubtful; see the notes after them.", "structure": {"cell": {"a": 4.357, "c": 54.724}, "sites": [["Sn", "3a", 0, 0, 0], ["Sn", "3a", 0, 0, 0.1933], ["Sn", "3a", 0, 0, 0.4033], ["Sn", "3a", 0, 0, 0.5966], ["Ge", "3a", 0, 0, 0.8021], ["Te", "3a", 0, 0, 0.1089], ["Te", "3a", 0, 0, 0.3023], ["Te", "3a", 0, 0, 0.7056], ["Te", "3a", 0, 0, 0.899], ["Se", "3a", 0, 0, 0.501]], "relaxed_in": "r²SCAN+rVV10", "starting_structure": "a calculated one from the Materials Project"}, "values": {"refractive_index_at_long_wavelengths": 6.2, "electronic_permittivity": 38.4, "refractive_index_at_589_nm": 5.39, "refractive_index_at_589_nm_by_polarisation": {"across c": 5.15, "along c": 5.87}, "birefringence_at_long_wavelengths": 0.285, "birefringence_at_589_nm": 0.716, "abbe_number": null, "onset_of_direct_absorption_at_1_per_μm_eV": 0.53, "onset_above_band_gap_eV": 0.19, "onset_of_direct_absorption_at_10_per_μm_eV": 0.89, "direct_absorption_at_589_nm_per_μm": 120, "efficiency_of_an_ideal_solar_cell_0.5_μm_thick_by_direct_absorption_percent": 6.8}, "ground_state": {"method": "r²SCAN+rVV10", "program": "dft", "energy_above_hull_meV_per_atom": 28, "magnetic_order": "none"}, "notes_on_the_results": {"notes": ["Every transition is moved up by 0.11 eV, which makes the least direct gap 0.45 eV, as in HSE06. The band gap in HSE06 is 0.35 eV, and without phonons nothing is absorbed between the two.", "The transition across r²SCAN+rVV10's least direct gap, at the zone-boundary point k = (0.5, 0, 0.5), is allowed: its Kane energy 2|p|²/m is 1.05 eV, as a mean over polarisations (0.67 across c and 1.8 along c).", "The polarisations' onsets lie close together: their spread, from where one reaches 1 per μm to where all do, is 0.06 eV.", "Up to 7 eV, the mean ε₂, smoothed, has peaks of 59 at 2.0 eV and 5.2 at 6.2 eV.", "Light of 589 nm lies above the direct gap, so the index there is the real part of a complex one, which we haven't tested and which can change fast with the wavelength. The mean index doesn't rise from 656 nm to 486, where it is 6.27 and 2.61, so it has no Abbe number.", "Sunlight (AM1.5G) offers 67.9 mA/cm² above the band gap of 0.35 eV, of which a film 500 nm thick on a mirror, with no reflection at its front, absorbs 65.7 by direct transitions. With only the radiative loss of a perfect absorber with that gap, a film's efficiency would be 6.8%.", "Spin–orbit coupling, which is left out, narrows the least direct gap by 0.15 eV, and may move the onsets by as much. A solar cell's efficiency could be far from this one.", "Spin–orbit coupling may invert these bands, which would make this spectrum's edge false.", "The onsets share the error of HSE06's gap. In our tests on 27 semiconductors to which it gave under 1 eV, HSE06 missed the measured gap by 0.2 eV on average.", "The remaining notes are on the crystal's structure and ground state.", "In r²SCAN+rVV10, a gap as narrow as this crystal's is often half the real one, or less."]}, "run_times": {"this_property": ["HSE06 single point with band energies, 2 runs (10 atoms, 64 k-points): 52 s (bands at 5 k-points) and 71 s (bands at 8 k-points) on 16 vCPUs (AMD EPYC).", "r²SCAN+rVV10 single point with independent-particle optics, 2 runs (10 atoms, 128 k-points): 58 s (1 k-point for the optics, 14 empty bands) and 16 min (53 empty bands) on 4 vCPUs (AMD EPYC).", "Together these used 99 vCPU-minutes."]}}